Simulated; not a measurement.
{"formula": "CsPbI3", "space_group": "Pnma", "property": "relaxed structure and ground state", "method": {"name": "B3LYP", "program": "dft", "in_general": "The crystal is relaxed with density functional theory in a plane-wave PAW code, using B3LYP, a hybrid functional that was fitted to molecules, with a fifth of exact exchange, with spin. DFT starts from a learned potential's guess (PET-MAD or PET-OMat) where that lies near the starting structure, and from the starting structure too where the guess goes far. A few collinear magnetic orders are tried wherever a moment survives, and the relaxation keeps the starting symmetry unless such an order lowers it. All this is at 0 K, for perfectly ordered crystals, without zero-point energy, spin–orbit coupling, a Hubbard U or long-range dispersion forces. Here r²SCAN relaxes each crystal first and searches its magnetic orders. B3LYP then relaxes it again on a coarser k-mesh, and its energy is corrected to the usual mesh by the change that r²SCAN shows between the two. In HSE06, where we tested it, that leaves an error of about 2 meV per atom in an insulator, and up to 20 in a metal. Where both functionals give a crystal no moments and a gap of over 0.15 eV, and r²SCAN shows that the coarser mesh displaces its structure, that is corrected in the same way.", "caveats": ["Spin–orbit coupling, which is left out, may narrow this gap. In our tests on 186 insulators with lead, pooled over methods from PBE and r²SCAN to hybrids and G₀W₀, it took 0.3 eV off the gap in the median, and up to 1.4.", "Two forms have this group. This is the black perovskite, and the yellow form is calculated apart."]}, "values": {"volume_Å3_per_atom": 52.69, "density_g_per_cm3": 4.54, "formation_energy_eV_per_atom": -1.202, "band_gap_eV": 2.91, "least_direct_gap_eV": 2.91, "magnetic_order": "none"}, "structure": {"cell": {"a": 9.234, "b": 12.809, "c": 8.91}, "sites": [["Cs", "4c", 0.0673, 0.25, 0.4787], ["Pb", "4a", 0, 0, 0], ["I", "4c", 0.4853, 0.25, 0.5853], ["I", "8d", 0.2045, 0.5431, 0.7016]], "relaxed_in": "B3LYP", "starting_structure": "a measured one from the Crystallography Open Database", "before_relaxation": {"space_group": "Pnma", "cell": {"a": 8.864, "b": 12.484, "c": 8.578}, "sites": [["Cs", "4c", 0.0616, 0.25, 0.4799], ["Pb", "4a", 0, 0, 0], ["I", "4c", 0.497, 0.25, 0.5646], ["I", "8d", 0.1987, 0.5327, 0.6955]]}}, "measured": ["Measured at 295 K: a = 8.864 Å, b = 12.484 Å and c = 8.578 Å (Straus et al., Journal of the American Chemical Society, 2019; COD 4127359). The relaxed volume is 11.0% larger. In the measured cell, the relaxed fractional coordinates put every atom within 0.21 Å of its measured place."], "notes_on_the_results": {"notes": ["Relaxed CsPbI₃: space group Pnma, 20 atoms in the primitive cell, 52.69 Å³ per atom, 4.54 g/cm³", "Neighbours: Cs has 8 I at 3.96 to 4.43 Å [1 more I at 5.08 Å]. Pb has 6 I (2 at 3.29 and 4 at 3.31 Å) [PbI₆ octahedron]. I1 has 2 Pb at 3.29 Å (153° apart) and 2 Cs at 3.96 and 3.98 Å. I2 has 2 Pb at 3.31 Å (151° apart) and 3 Cs (1 at 3.99, 1 at 4.19 and 1 at 4.43 Å).", "DFT ends in this structure both from the starting structure and from a learned potential's guess. Those two relaxations were in r²SCAN, from whose result B3LYP went on.", "Formation energy: −1.202 eV per atom, from bcc Cs (space group Im-3m), fcc Pb (space group Fm-3m) and solid I₂ (space group Cmce).", "Magnetism: no moments.", "r²SCAN had relaxed the crystal to 48.84 Å³ per atom.", "Band gap (B3LYP): 2.91 eV, direct, at Γ. Spin–orbit coupling, which is left out, may narrow this gap. In our tests on 186 insulators with lead, pooled over methods from PBE and r²SCAN to hybrids and G₀W₀, it took 0.3 eV off the gap in the median, and up to 1.4. On this structure r²SCAN's gap is 2.24 eV, and direct."]}, "run_times": {"this_calculation": ["r²SCAN single point, 4 runs (20 atoms): from 27 s (8 k-points) to 1.7 min (18 k-points, spin-polarised) on 4 vCPUs (Intel Xeon), summing to 4.2 min.", "r²SCAN relaxation, 2 runs (20 atoms): 13 s (12 k-points, 5 steps) and 25 s (54 k-points, 4 steps) on 16 vCPUs (AMD EPYC).", "r²SCAN relaxation (20 atoms, 8 k-points, 4 steps): 63 s on 4 vCPUs (Intel Xeon).", "B3LYP relaxation (20 atoms, 8 k-points, 5 steps): 1.8 min on 32 vCPUs (AMD EPYC).", "r²SCAN single point with band energies (20 atoms, 12 k-points, bands at 47 k-points): 30 s on 16 vCPUs (Intel Xeon).", "r²SCAN single point with band energies (20 atoms, 12 k-points, bands at 4 k-points): 38 s on 4 vCPUs (Intel Xeon).", "B3LYP single point (20 atoms, 4 k-points): 10 s on 32 vCPUs (AMD EPYC).", "Together these used 1.7 vCPU-hours."]}}